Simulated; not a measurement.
{"material": "amorphous SiO₂/largely crystalline HfO₂ with an oxide layer of 75% Lu and 25% Ge", "family": "dipole layers between amorphous silica and largely crystalline hafnia", "design": {"dopant": "Ge", "codopant": "Lu", "share": 75}, "added_cations_1e14_per_cm2": {"Ge": 1.81, "Lu": 5.44}, "method": "Learned potentials made this structure. NEP89 quenched the two films, and PET-MAD relaxed them, and then, with every mass set to 25 u, melted the middle of the stack at 5000 K, held it at 3200 K for 4.5 ps, cooled it to 1400 K in 9 ps and then to 100 K, and relaxed it. r²SCAN at 500 eV (PAW, Γ point, dipole correction) then relaxed it for up to 12 steps, towards 0.12 eV/Å. Atoms tagged 0 stayed where the potentials put them, and those tagged 2 moved as one body. The undoped stacks' and crystalline oxides' values were calculated beforehand in the DFT code, with the same PAW files. A threshold shift is the vacuum step of a blank, which is the same stack with a layer of HfO₂, less this stack's.", "check_against_measurements": "This method missed its check: for six elements, differences between mean shifts were 0.32 V off, where 0.25 was allowed and predicting no change gives 0.44. That supports a large change's direction, and not its size. The other quantities are unchecked. No measured shift was compared for Ge. No measured shift was compared for Lu.", "limits": "There is no silicon channel, gate metal or fixed charge, and the layer was put at the interface by hand. The potentials have no explicit long-range electrostatics. PET-MAD's energies favour large dipoles more than r²SCAN's do, so it probably exaggerates differences between layers. The slab's free faces can set its gap. The melt's height is fixed by an assumed volume for each oxide, which the added thickness mostly repeats.", "note": "This is one small glass. Its step scatters from glass to glass by 0.6 to 1.2 V, depending on the layer, so only the mean of many is a prediction. A state's shares are as the DFT code divides it among the atoms, and another division would give other shares.", "zero_of_the_shifts": "The blank only adds HfO₂ to HfO₂, which should shift nothing, yet its vacuum step lies 0.26 ± 0.05 V from that of the stack with no layer, for an unknown cause. So the zero of these shifts is unsure by about that much, and those from the blank were mostly more negative than the measured ones. This layer's mean shift is negative from the blank and positive from the stack with no layer, so the calculation doesn't show which way it moves a threshold.", "threshold_shift_of_all_cells_V": {"mean": -0.256, "standard_error": 0.082, "cells": 127, "mean_from_the_stack_with_no_layer": 0.015}, "r2SCAN": {"vacuum_step_hafnia_less_silica_eV": -2.689, "slab_gap_eV": 3.288, "highest_filled_state_shares": {"O": 0.94, "Si": 0.05, "Hf": 0.0, "Ge": 0.0, "Lu": 0.01}, "lowest_empty_state_shares": {"O": 0.39, "Si": 0.0, "Hf": 0.6, "Ge": 0.0, "Lu": 0.0}, "threshold_shift_V": 0.783, "largest_force_left_eV_per_angstrom": 1.715, "dopants": {"Ge": {"effective_coordination_number": 4.38, "oxygen_bond_angstrom": 1.793, "share_of_its_oxygens_on_Si": 0.44, "share_of_its_oxygens_on_Hf": 0.67}, "Lu": {"effective_coordination_number": 5.82, "oxygen_bond_angstrom": 2.219, "share_of_its_oxygens_on_Si": 0.33, "share_of_its_oxygens_on_Hf": 0.67}}, "Si_O_Si_bridges": 42, "oxygens_on_one_Si": 13, "O_O_bonds": 0}, "structure_from_the_learned_potentials": {"cell_angstrom": [10.5, 10.5, 29.0], "elements": "O O O O O Si O Si O O O O Si O Si O Si O Si O O O O Si O Si Si Si O Si O O O Si O Si Si O Si Si O O Si O O Si O Si O O O O O O O Si Si O O O O Si O O O O O O Si O O Si O Hf O O O O Hf Hf O O Hf O O Hf O O Hf O Hf O O O O O Hf O Hf O O O O O O O Hf O O O Hf Hf Hf O O Hf O Hf Hf O O O Hf Hf Hf O O O O O O Hf Hf Hf O O Hf O O O O O O Hf O O Ge Ge Lu O O O Lu O O Lu Lu O O O Lu O O O Lu", "tags": "000101110101011001100000000101101110000000101101110011000101111110111101122221211211221121212222121122221221211221121212221111222112111211111212111111111111111111111", "positions_angstrom": [[1.98, 3.914, 7.978], [7.871, 2.614, 8.096], [5.545, 5.747, 6.6], [5.389, 7.936, 10.541], [4.013, 0.08, 6.02], [0.881, 0.271, 12.202], [2.954, 3.384, 10.28], [0.347, 5.65, 11.565], [9.98, 6.447, 5.218], [7.932, 3.86, 13.102], [4.756, 4.007, 8.368], [6.092, 0.794, 11.689], [0.583, 4.335, 8.708], [7.134, 9.703, 9.833], [1.554, 8.254, 11.593], [0.914, 9.46, 8.957], [7.845, 2.907, 6.481], [1.1, 4.806, 12.704], [2.326, 10.41, 9.702], [8.814, 4.104, 5.96], [8.344, 1.584, 5.645], [6.611, 7.559, 8.277], [1.002, 4.284, 5.564], [5.262, 9.753, 6.636], [1.362, 9.98, 6.444], [8.335, 0.04, 6.168], [10.143, 5.045, 6.058], [6.266, 0.439, 14.872], [5.351, 8.254, 6.012], [5.315, 6.552, 11.397], [0.235, 1.627, 12.818], [2.798, 0.661, 8.271], [9.287, 5.81, 11.911], [7.492, 0.248, 11.014], [0.335, 9.279, 12.014], [9.176, 7.733, 5.856], [5.084, 4.227, 6.798], [10.095, 8.07, 7.153], [2.203, 3.553, 6.39], [0.196, 9.522, 7.509], [6.27, 3.27, 6.23], [4.989, 9.603, 8.223], [4.716, 1.56, 11.32], [9.394, 0.018, 7.423], [8.406, 1.482, 10.378], [4.367, 4.0, 9.929], [2.123, 1.965, 6.085], [3.382, 7.017, 13.853], [8.355, 10.415, 12.302], [4.448, 5.511, 10.519], [6.756, 10.362, 6.507], [8.835, 9.25, 5.239], [2.192, 7.567, 12.924], [3.806, 0.622, 10.445], [10.26, 2.956, 8.88], [2.582, 0.539, 6.672], [6.294, 7.138, 6.73], [2.608, 9.03, 10.656], [7.734, 7.048, 6.049], [3.14, 5.638, 14.702], [8.253, 4.009, 10.392], [8.0, 4.84, 11.788], [6.737, 5.836, 11.681], [0.834, 7.019, 10.894], [1.368, 0.891, 10.758], [10.331, 5.324, 7.661], [5.339, 2.973, 10.768], [0.662, 4.674, 10.276], [8.716, 2.763, 9.444], [3.748, 1.983, 12.784], [3.7, 4.014, 5.982], [5.98, 8.721, 9.243], [5.295, 3.774, 15.716], [1.936, 7.503, 22.254], [5.434, 0.82, 23.782], [0.186, 1.133, 21.956], [5.433, 3.627, 23.72], [8.916, 2.54, 20.062], [8.937, 2.253, 22.249], [5.485, 1.543, 18.188], [9.074, 10.294, 19.885], [1.934, 0.82, 23.777], [1.898, 6.392, 18.446], [6.736, 1.848, 14.346], [5.437, 8.88, 23.728], [5.437, 7.504, 22.258], [5.388, 2.545, 20.03], [8.557, 7.394, 15.935], [3.687, 10.169, 23.353], [2.018, 7.687, 20.09], [0.188, 10.171, 23.352], [6.722, 0.274, 19.091], [3.685, 1.134, 21.962], [8.936, 6.068, 23.779], [5.431, 6.066, 23.782], [7.19, 8.912, 21.777], [8.92, 6.224, 17.553], [0.186, 6.386, 21.96], [0.022, 3.368, 16.247], [8.926, 7.712, 20.268], [1.934, 6.067, 23.775], [3.685, 6.387, 21.959], [1.932, 3.627, 23.714], [7.185, 6.388, 21.966], [2.1, 10.407, 13.251], [3.679, 3.657, 21.764], [0.183, 4.916, 23.344], [4.895, 10.303, 14.195], [0.185, 8.907, 21.774], [7.499, 7.603, 18.284], [0.225, 3.729, 19.61], [3.682, 4.917, 23.346], [5.434, 2.252, 22.253], [5.442, 5.114, 19.759], [3.594, 5.362, 17.789], [7.187, 10.17, 23.358], [1.965, 5.057, 19.944], [1.934, 2.252, 22.246], [8.648, 1.086, 18.484], [1.939, 8.878, 23.723], [8.934, 3.628, 23.718], [0.181, 3.658, 21.761], [4.183, 9.353, 16.372], [3.506, 4.262, 16.051], [3.457, 9.113, 19.651], [7.266, 2.587, 17.929], [7.184, 3.661, 21.767], [7.186, 1.138, 21.968], [8.937, 8.879, 23.731], [5.917, 8.385, 16.585], [1.958, 2.5, 19.946], [7.184, 4.918, 23.351], [7.242, 4.042, 19.486], [3.745, 3.969, 19.667], [0.732, 4.714, 17.788], [8.94, 0.821, 23.779], [7.405, 8.953, 19.74], [7.053, 5.164, 17.713], [4.056, 0.039, 18.296], [3.787, 2.775, 17.95], [9.054, 4.983, 19.37], [3.694, 8.91, 21.772], [7.427, 9.828, 14.836], [8.937, 7.506, 22.259], [8.572, 9.973, 17.279], [3.539, 8.115, 15.042], [3.375, 0.71, 14.041], [7.669, 8.815, 16.272], [8.643, 1.739, 13.274], [9.16, 4.819, 16.092], [9.157, 2.293, 15.342], [5.699, 0.555, 16.407], [5.543, 6.673, 18.169], [10.489, 2.161, 17.948], [3.426, 7.996, 17.911], [1.73, 3.042, 11.795], [0.106, 8.856, 19.625], [1.75, 10.185, 19.219], [1.915, 3.036, 15.773], [5.391, 8.124, 19.942], [7.361, 3.737, 15.346], [4.666, 6.837, 12.864], [0.178, 7.322, 18.042], [2.97, 0.527, 15.79], [2.155, 1.347, 17.972]]}, "structure_after_r2SCAN": {"cell_angstrom": [10.5, 10.5, 29.0], "elements": "O O O O O Si O Si O O O O Si O Si O Si O Si O O O O Si O Si Si Si O Si O O O Si O Si Si O Si Si O O Si O O Si O Si O O O O O O O Si Si O O O O Si O O O O O O Si O O Si O Hf O O O O Hf Hf O O Hf O O Hf O O Hf O Hf O O O O O Hf O Hf O O O O O O O Hf O O O Hf Hf Hf O O Hf O Hf Hf O O O Hf Hf Hf O O O O O O Hf Hf Hf O O Hf O O O O O O Hf O O Ge Ge Lu O O O Lu O O Lu Lu O O O Lu O O O Lu", "tags": "000101110101011001100000000101101110000000101101110011000101111110111101122221211211221121212222121122221221211221121212221111222112111211111212111111111111111111111", "positions_angstrom": [[1.98, 3.914, 7.978], [7.871, 2.614, 8.096], [5.545, 5.747, 6.6], [5.687, 8.172, 10.623], [4.013, 0.08, 6.02], [0.942, 0.32, 12.147], [3.207, 4.092, 10.484], [0.629, 5.603, 11.591], [9.98, 6.447, 5.218], [8.412, 3.982, 12.841], [4.756, 4.007, 8.368], [6.243, 0.761, 11.592], [0.583, 4.335, 8.708], [7.241, 9.909, 9.53], [1.778, 8.286, 11.555], [0.914, 9.46, 8.957], [7.845, 2.907, 6.481], [1.184, 4.617, 12.766], [2.307, 10.427, 9.651], [8.814, 4.104, 5.96], [8.344, 1.584, 5.645], [6.611, 7.559, 8.277], [1.002, 4.284, 5.564], [5.262, 9.753, 6.636], [1.362, 9.98, 6.444], [8.335, 0.04, 6.168], [10.143, 5.045, 6.058], [6.34, 0.903, 14.337], [5.351, 8.254, 6.012], [5.684, 6.702, 11.331], [0.333, 1.713, 12.732], [2.798, 0.661, 8.271], [9.618, 6.036, 11.822], [7.648, 0.332, 10.78], [0.543, 9.268, 11.984], [9.176, 7.733, 5.856], [5.084, 4.227, 6.798], [10.095, 8.07, 7.153], [2.203, 3.553, 6.39], [0.196, 9.522, 7.509], [6.27, 3.27, 6.23], [4.989, 9.603, 8.223], [4.886, 1.625, 11.264], [9.394, 0.018, 7.423], [8.341, 1.819, 10.463], [4.661, 4.198, 9.93], [2.123, 1.965, 6.085], [3.596, 7.122, 13.73], [8.738, 10.395, 11.83], [5.186, 5.68, 10.217], [6.756, 10.362, 6.507], [8.835, 9.25, 5.239], [2.346, 7.79, 12.982], [3.777, 0.883, 10.443], [10.26, 2.956, 8.88], [2.582, 0.539, 6.672], [6.294, 7.138, 6.73], [2.757, 9.117, 10.574], [7.734, 7.048, 6.049], [3.127, 5.925, 14.746], [8.364, 4.353, 10.188], [8.315, 5.087, 11.66], [7.104, 6.124, 11.821], [1.363, 6.872, 10.943], [1.349, 0.913, 10.661], [10.331, 5.324, 7.661], [5.511, 3.003, 10.658], [0.732, 4.6, 10.298], [8.703, 2.962, 9.397], [3.954, 2.246, 12.638], [3.7, 4.014, 5.982], [6.088, 8.807, 9.184], [5.769, 4.607, 14.979], [2.648, 7.743, 21.594], [6.145, 1.06, 23.122], [0.897, 1.373, 21.296], [6.144, 3.867, 23.06], [9.607, 2.797, 19.304], [9.648, 2.492, 21.589], [6.124, 1.687, 17.79], [9.922, 10.464, 18.71], [2.645, 1.06, 23.117], [2.631, 6.533, 17.654], [6.891, 2.333, 13.987], [6.149, 9.12, 23.068], [6.148, 7.744, 21.599], [5.973, 2.739, 19.486], [9.062, 7.804, 15.062], [4.398, 10.408, 22.694], [2.708, 7.766, 19.427], [0.899, 10.41, 22.692], [7.534, 0.513, 18.442], [4.397, 1.374, 21.302], [9.648, 6.307, 23.119], [6.143, 6.306, 23.122], [7.901, 9.152, 21.117], [9.578, 6.64, 16.64], [0.897, 6.626, 21.3], [0.754, 3.624, 15.232], [9.642, 7.937, 19.623], [2.646, 6.306, 23.115], [4.397, 6.627, 21.299], [2.644, 3.867, 23.055], [7.897, 6.628, 21.307], [2.226, 10.674, 13.194], [4.391, 3.896, 21.105], [0.895, 5.156, 22.684], [4.888, 10.771, 13.931], [0.897, 9.147, 21.114], [8.195, 7.822, 17.637], [0.947, 3.926, 18.834], [4.393, 5.157, 22.686], [6.146, 2.492, 21.593], [6.282, 5.273, 19.038], [4.389, 5.54, 17.29], [7.899, 10.41, 22.698], [2.586, 5.239, 19.189], [2.646, 2.492, 21.586], [9.356, 1.385, 17.434], [2.65, 9.118, 23.063], [9.646, 3.868, 23.058], [0.892, 3.898, 21.101], [4.714, 9.605, 15.924], [3.999, 4.345, 15.579], [4.18, 9.175, 19.093], [7.794, 2.871, 17.272], [7.895, 3.901, 21.107], [7.897, 1.377, 21.308], [9.649, 9.119, 23.071], [6.54, 8.715, 15.948], [2.653, 2.717, 19.374], [7.895, 5.157, 22.691], [8.091, 4.306, 18.749], [4.468, 4.215, 19.019], [1.814, 4.649, 16.859], [9.652, 1.061, 23.119], [8.157, 9.166, 19.041], [7.82, 5.396, 16.854], [4.785, 0.189, 17.944], [4.426, 2.964, 17.307], [9.889, 5.232, 18.456], [4.406, 9.15, 21.112], [7.535, 10.332, 14.012], [9.648, 7.746, 21.599], [9.018, 10.374, 16.211], [4.109, 8.276, 14.731], [3.295, 1.233, 14.048], [8.116, 9.221, 15.288], [8.757, 1.756, 12.967], [9.978, 5.149, 15.331], [9.589, 2.496, 15.12], [6.082, 0.875, 15.946], [6.251, 6.861, 17.464], [11.254, 2.403, 17.205], [4.152, 8.114, 17.346], [2.008, 2.986, 11.552], [0.849, 8.948, 18.941], [2.474, 10.315, 18.793], [2.635, 2.909, 14.67], [6.142, 8.287, 19.31], [7.869, 4.107, 15.021], [4.75, 6.711, 12.67], [0.888, 7.46, 17.251], [3.134, 0.494, 15.767], [2.754, 1.476, 17.63]]}, "run_times": ["melt and quench of 2 cells with the learned potential PET-MAD, 64 runs (165 atoms): 2,014 to 6,081 s each on 4 vCPUs (AMD EPYC, Intel Xeon).", "r²SCAN relaxation, 128 runs (165 atoms): 111 to 1,196 s each on 16 vCPUs (AMD EPYC, Intel Xeon).", "HSE06 single point, 4 runs (165 atoms): 721 to 975 s each on 16 vCPUs (AMD EPYC, Intel Xeon)."]}